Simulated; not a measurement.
{"formula": "Ag3HgVO4", "space_group": "P1", "property": "orbital make-up of the electronic states", "method": {"name": "r²SCAN+U (U = 1 eV on V), with Löwdin's projections of the states", "program": "our DFT code", "known_error": "In our tests on eleven compounds of Cr to Ni, VASP's U, which acts on other orbitals than our DFT code's, gave the d states 1 to 9 points more of the valence edge, in one made the lowest empty state another band's, and moved the d states' centre up by up to 0.4 eV and the anion's p down by up to 0.6 in the five where those were compared, while another choice of orbitals often changes a share by 10 to 60% of itself."}, "notes": ["Our DFT code projects the states on free atoms' orbitals, made orthogonal by Löwdin's method, and our own script averages over energy, so counts and shares are approximate.", "A shell's centre is the mean energy of the middle 80% of its filled states, over all its element's atoms, and its marks are the means around their 10% and 90% points. Its count includes its share of the bonds, so a formally empty shell has one too.", "What a shell has below the lowest energy that is counted, as in the 2s bands of N, O and F, is left out, so its count can be short.", "Energies are from the valence-band top, and states are counted down to −12 eV, or −17 for Hg 5d. A shell may have gaps between its marks, so its centre is a mean and needn't be a level. Weight in a distant band can pull a mark far out, and the centre too.", "The U lowers the filled states of the shell that it acts on and raises the empty ones, so these figures depend on its size.", "The shares of the highest filled and the lowest empty state are means over any states that are degenerate with them. Those within 0.3 eV can differ, since a flatter band nearby can outweigh that state.", "These states are calculated without spin–orbit coupling, which would split Hg 5d.", "The remaining notes are on the crystal's structure and ground state.", "r²SCAN+U puts Cu's and Ag's filled d levels too high, so such a compound's gap is typically 0.8 to 1.5 eV too narrow, and can close."], "caution": "Some of these results are doubtful; see the notes after them.", "values": {"filled_shells": {"Ag 4d": {"electrons_per_atom": 9.9, "centre_eV": -2.68, "lower_mark_eV": -4.4, "upper_mark_eV": -1.2}, "Hg 5d": {"electrons_per_atom": 9.9, "centre_eV": -6.12, "lower_mark_eV": -6.5, "upper_mark_eV": -4.0}, "V 3d": {"electrons_per_atom": 3.0, "centre_eV": -4.08, "lower_mark_eV": -5.5, "upper_mark_eV": -1.6}, "O 2p": {"electrons_per_atom": 4.9, "centre_eV": -3.47, "lower_mark_eV": -5.3, "upper_mark_eV": -1.0}}, "shares_within_0.3_eV_of_the_valence_band_top_percent": {"O 2p": 28, "Ag 4d": 23, "V 3d": 4, "the rest": 45}, "shares_within_0.3_eV_of_the_conduction_band_bottom_percent": {"V 3d": 22, "O 2p": 7, "Ag 4d": 6, "Hg 5d": 1, "the rest": 64}, "shares_of_the_highest_filled_state_percent": {"O 2p": 30, "Ag 4d": 22, "V 3d": 1, "the rest": 46}, "shares_of_the_lowest_empty_state_percent": {"V 3d": 21, "Ag 4d": 6, "O 2p": 6, "Hg 5d": 1, "the rest": 66}}, "structure": {"cell": {"a": 4.634, "b": 5.839, "c": 6.038, "alpha": 81.47, "beta": 66.86, "gamma": 67.11}, "sites": [["Ag", "1a", 0, 0, 0], ["Ag", "1a", 0.161, 0.5131, 0.18], ["Ag", "1a", 0.4778, 0.8427, 0.3285], ["Hg", "1a", 0.8116, 0.6594, 0.8713], ["V", "1a", 0.6074, 0.2473, 0.5779], ["O", "1a", 0.3003, 0.4961, 0.5076], ["O", "1a", 0.4878, -0.0085, 0.657], ["O", "1a", 0.6562, 0.3289, 0.8199], ["O", "1a", 0.9783, 0.1727, 0.3329]], "relaxed_in": "r²SCAN+U (U = 1 eV on V)", "starting_structure": "a calculated one from the Materials Project"}, "ground_state": {"method": "r²SCAN+U", "program": "our DFT code", "energy_above_hull_meV_per_atom": 0, "magnetic_order": "none"}, "notes_on_the_results": {"notes": ["The rest of the states lies in shells that aren't named, such as most elements' outer s, or in no orbital, as between the atoms. At the valence-band top and conduction-band bottom it is so large that the named shells are a poor description. Most metals' empty p shells aren't projected on, so their neighbours' counts and shares take in part of that weight."]}, "run_times": {"this_property": ["Our DFT code, r²SCAN+U single point with density of states (9 atoms, 175 k-points, 1,540-point k-mesh for the density of states): 66 s on 16 vCPUs (Intel Xeon)."]}}